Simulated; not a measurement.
{"formula": "Sm2Rh3Ge", "space_group": "R-3m", "property": "plasma frequency and Fermi velocity", "method": {"name": "r²SCAN", "program": "Our DFT code and BoltzTraP2 26.3.1", "known_error": "In our tests on 28 metals, its plasma frequencies missed the measured ones by 13% in the median and were mostly too high, most of all in the magnets Fe and FeSn, at 1.7 and 2.6 times the measured."}, "notes": ["BoltzTraP2 interpolated the bands from 518 irreducible k-points. The sums over the Fermi surface are at 300 K, without spin–orbit coupling. The plasma frequency is Drude's, unscreened. All electrons are taken to have one mean free path λ, which isn't calculated. Correlations that make electrons heavier are left out.", "The remaining notes are on the crystal's structure and ground state.", "Sm is calculated as trivalent, with its 4f electrons held in the core, so their moment and levels are left out. Its PAW file is pslibrary's, regenerated with an added f projector that was set by agreement with VASP."], "values": {"plasma_frequency_eV": 4.47, "rms_fermi_velocity_1e5_m_per_s": 5.16, "resistivity_times_mean_free_path_1e-16_ohm_m2": 13.3, "lowest_plasma_frequency_eV": 3.75, "highest_plasma_frequency_eV": 5.65, "resistivity_times_mean_free_path_along_best_axis_1e-16_ohm_m2": 8.81, "resistivity_times_mean_free_path_along_worst_axis_1e-16_ohm_m2": 17.9}, "structure": {"cell": {"a": 5.621, "c": 11.892}, "sites": [["Sm", "6c", 0, 0, 0.3712], ["Rh", "9d", 0.5, 0, 0.5], ["Ge", "3a", 0, 0, 0]], "relaxed_in": "r²SCAN", "starting_structure": "a calculated one from the Materials Project"}, "ground_state": {"method": "r²SCAN", "program": "our DFT code", "energy_above_hull_meV_per_atom": 0, "magnetic_order_without_4f_moments": "none"}, "notes_on_the_results": {"notes": ["The plasma frequency is 3.75 eV in the ab plane and 5.65 along c, with a root mean square of 4.47. On their own k-mesh, these sums have 0.52 states per eV and atom at the Fermi level.", "The resistivity times λ is 17.9 × 10⁻¹⁶ Ω m² in the ab plane and 8.81 along c, with a harmonic mean of 13.3."]}, "run_times": {"this_property": ["Our DFT code, r²SCAN single point with band energies, 2 runs (6 atoms, 500 k-points): 11 s (bands at 77 k-points) and 18 s (bands at 231 k-points) on 4 vCPUs (AMD EPYC).", "Our DFT code, r²SCAN single point with band energies, 3 runs (6 atoms, 500 k-points): from 9 s (bands at 320 k-points) to 10 s (bands at 518 k-points) on 16 vCPUs (AMD EPYC), summing to 29 s.", "BoltzTraP2, band interpolation and Boltzmann transport, 3 runs (6 atoms): from 4 s (5 bands, 518 irreducible k-points) to 5 s (5 bands, 231 irreducible k-points) on 4 vCPUs (AMD EPYC), summing to 14 s.", "Together these used 11 vCPU-minutes."]}}